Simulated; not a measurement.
{"material": "amorphous Si₅₂Al₄₈ oxynitride with 18% N", "family": "silicate glasses and oxynitrides", "design": {"base": "Si", "second": "Al", "second_percent": 48, "third": null, "third_percent": 0, "fourth": null, "fourth_percent": 0, "nitrogen": 18}, "nominal_atomic_percent": {"Al": 18.36, "N": 11.12, "O": 50.64, "Si": 19.89}, "method": "One cell of this glass, which learned potentials quenched from the melt and DFT then relaxed. One cell's values scatter about the glass's. Springs kept the hot anions from pairing. So fast a quench leaves more disorder than a real glass has, and the composition may really crystallise or unmix. VASP then calculated the cells in r²SCAN+rVV10 at one k-point, without spin. A cell counts as relaxed if no force is over 0.15 eV/Å. A learned potential proposes how the ions follow a strain or a field, and directions in which it slides are pinned. That can leave one cell's modulus a fifth too high. The moduli are Voigt's averages, an upper bound. Neighbours are counted within 1.32 times the cation's usual distance to its three nearest anions, and their means are over the cations. The mean bond length averages each kind of bond's median. The formation energy is from the elements' crystals and molecules, whose runs had their own cutoff and k-meshes, with no correction. The electrons' responses are plain r²SCAN's. The spectrum is of independent electrons on a finer mesh, with the empty bands raised by HSE06's shift. Tauc's line is fitted where α is 30,000 to 200,000 per cm, and no gap is given where it ends well below the cells' lowest transitions. The index is at 633 nm, from ε∞ in a finite field, with that spectrum's dispersion.", "check_against_measurements": {"summary": "Against measurements on dense films and bulk glasses of oxides and oxynitrides, this method's mean error, and its root-mean-square error in a change, were: density 1% low and 5% (45 cases); Young's modulus 18% low and 21% (29 cases); index 1% high and 3% (34 cases); dielectric constant κ 3% low and 37% (76 cases); Tauc gap 13% low and 23% (31 cases, and 1 with no value). Over amorphous materials of all sorts, they were 1% high and 2% for 50 bond lengths, and 1% high and 13% for 53 coordination numbers. No formation energy or thermal conductivity was compared.", "properties": {"density": {"bar": "met", "least_change_taken_as_resolved": "12%"}, "Young's modulus": {"bar": "missed, with an error in a change of 21% (23% among films), against a bar of 11% and 64% for predicting no change", "least_change_taken_as_resolved": "26%"}, "refractive index": {"bar": "missed, with an error in a change of 4.1% among films, against a bar of 3.5% and 19% for predicting no change", "least_change_taken_as_resolved": "7%"}, "dielectric constant κ": {"bar": "missed, with an error in a change of 37% (45% among films), against a bar of 15% and 90% for predicting no change", "least_change_taken_as_resolved": "57%"}, "Tauc gap": {"bar": "missed, with an error in a change of 23%, against a bar of 9% and 39% for predicting no change", "least_change_taken_as_resolved": "26%"}, "mean bond length": {"bar": "missed, with an error in a change of 2.7% among films, against a bar of 2% and 22% for predicting no change", "least_change_taken_as_resolved": "4%"}, "mean coordination number": {"bar": "missed, with an error in a change of 13% (15% among films), against a bar of 10% and 69% for predicting no change", "least_change_taken_as_resolved": "17%"}}}, "atoms_in_the_cell": {"Al": 19, "N": 11, "O": 52, "Si": 20}, "density_g_per_cm3": 2.681, "youngs_modulus_gpa": 128.086, "mean_coordination": 4.282, "mean_bond_length_angstrom": 1.749, "formation_energy_ev_per_atom": -2.665, "bulk_modulus_gpa": 84.329, "shear_modulus_gpa": 51.364, "failures": [], "structure_from_the_learned_potential": {"cubic_cell_side_angstrom": 10.864, "positions_angstrom": {"Al": [[6.264, 4.61, 8.198], [8.208, 8.461, 5.421], [6.95, 8.615, 0.562], [6.617, 0.189, 4.092], [2.018, 9.59, 0.262], [2.577, 8.737, 3.286], [1.283, 5.007, 7.949], [7.339, 10.407, 9.405], [6.368, 5.967, 1.527], [10.328, 0.415, 9.619], [5.072, 10.78, 0.988], [7.845, 2.3, 8.726], [8.577, 7.126, 1.888], [2.397, 10.554, 8.223], [5.885, 1.229, 6.639], [3.795, 5.973, 7.961], [5.919, 7.88, 3.975], [3.237, 1.503, 10.576], [2.357, 3.418, 3.798]], "N": [[4.643, 6.47, 0.962], [0.757, 3.417, 8.776], [8.009, 8.467, 7.259], [2.083, 6.593, 8.461], [2.445, 8.376, 1.45], [2.991, 1.319, 8.818], [7.223, 6.113, 8.533], [6.91, 10.733, 0.345], [7.692, 6.585, 0.328], [9.406, 2.016, 9.584], [2.753, 9.105, 7.09]], "O": [[8.838, 8.852, 1.05], [3.344, 10.772, 0.416], [5.065, 7.662, 7.823], [0.101, 8.586, 7.747], [4.321, 8.184, 3.08], [3.335, 1.991, 3.818], [7.465, 3.356, 7.337], [6.753, 8.736, 9.499], [7.728, 5.442, 2.634], [0.14, 3.953, 0.432], [6.816, 7.735, 2.298], [2.819, 4.518, 10.751], [10.789, 9.644, 2.696], [6.844, 0.801, 8.207], [7.443, 2.462, 0.948], [5.092, 0.45, 5.212], [9.466, 7.35, 9.353], [5.292, 5.162, 6.783], [4.771, 5.231, 9.293], [0.222, 5.103, 6.61], [0.834, 3.559, 4.53], [5.14, 8.988, 0.745], [5.12, 0.225, 2.795], [5.521, 4.286, 0.788], [9.558, 5.218, 4.556], [7.271, 1.515, 5.538], [5.268, 6.045, 4.093], [7.125, 9.412, 4.391], [0.293, 10.196, 0.105], [2.019, 9.234, 9.397], [9.837, 8.731, 5.016], [2.972, 4.383, 7.582], [9.539, 2.979, 5.817], [9.965, 7.182, 2.849], [2.169, 4.223, 2.311], [0.673, 0.606, 8.272], [7.685, 0.85, 2.936], [6.533, 3.25, 9.519], [3.552, 4.162, 5.127], [1.965, 2.184, 0.613], [9.405, 0.58, 1.087], [9.124, 10.052, 9.074], [7.26, 4.128, 4.868], [2.819, 10.3, 3.987], [5.106, 8.588, 5.436], [4.924, 1.801, 0.284], [3.526, 6.656, 6.111], [4.812, 2.538, 6.918], [9.226, 4.703, 9.614], [7.52, 6.91, 4.817], [1.338, 7.929, 4.147], [2.097, 2.253, 6.59]], "Si": [[9.425, 8.551, 8.264], [4.269, 5.195, 10.863], [7.945, 2.994, 5.786], [8.424, 6.131, 9.736], [1.71, 3.747, 0.866], [4.533, 5.527, 5.374], [7.841, 0.923, 1.366], [8.007, 5.451, 4.236], [6.112, 2.898, 0.195], [3.414, 3.207, 6.557], [10.303, 3.485, 9.868], [10.703, 8.302, 3.742], [6.732, 7.682, 8.174], [4.059, 7.942, 1.457], [1.563, 2.06, 8.178], [10.554, 4.236, 5.379], [3.94, 0.533, 3.954], [1.656, 8.152, 8.128], [4.06, 8.217, 6.521], [10.021, 9.951, 1.335]]}}, "structure_relaxed_by_dft": {"cubic_cell_side_angstrom": 10.847, "positions_angstrom": {"Al": [[6.25, 4.597, 8.175], [8.194, 8.45, 5.405], [6.949, 8.598, 0.564], [6.598, 0.199, 4.105], [2.009, 9.577, 0.265], [2.573, 8.714, 3.278], [1.278, 5.002, 7.953], [7.332, 10.389, 9.398], [6.358, 5.954, 1.518], [10.325, 0.403, 9.581], [5.065, 10.768, 0.995], [7.837, 2.298, 8.707], [8.571, 7.103, 1.876], [2.397, 10.538, 8.205], [5.859, 1.222, 6.645], [3.794, 5.97, 7.941], [5.915, 7.876, 3.958], [3.233, 1.502, 10.564], [2.356, 3.43, 3.793]], "N": [[4.633, 6.459, 0.954], [0.759, 3.402, 8.769], [7.991, 8.461, 7.242], [2.087, 6.584, 8.462], [2.435, 8.353, 1.446], [2.989, 1.316, 8.804], [7.218, 6.1, 8.499], [6.914, 10.718, 0.361], [7.681, 6.576, 0.319], [9.391, 1.996, 9.576], [2.757, 9.096, 7.083]], "O": [[8.833, 8.84, 1.055], [3.339, 10.754, 0.418], [5.05, 7.647, 7.813], [0.105, 8.58, 7.729], [4.316, 8.177, 3.073], [3.317, 1.994, 3.82], [7.454, 3.352, 7.319], [6.742, 8.718, 9.492], [7.71, 5.434, 2.629], [0.139, 3.954, 0.438], [6.809, 7.725, 2.291], [2.82, 4.489, 10.718], [10.8, 9.605, 2.691], [6.829, 0.79, 8.196], [7.44, 2.469, 0.949], [5.065, 0.447, 5.219], [9.454, 7.335, 9.33], [5.279, 5.165, 6.767], [4.766, 5.218, 9.269], [0.202, 5.101, 6.627], [0.839, 3.596, 4.524], [5.139, 8.98, 0.742], [5.102, 0.224, 2.799], [5.517, 4.284, 0.785], [9.524, 5.223, 4.569], [7.249, 1.497, 5.541], [5.26, 6.04, 4.068], [7.118, 9.402, 4.368], [0.289, 10.196, 0.102], [2.017, 9.227, 9.386], [9.826, 8.693, 5.0], [2.959, 4.388, 7.562], [9.524, 2.97, 5.797], [9.961, 7.148, 2.832], [2.186, 4.236, 2.302], [0.683, 0.593, 8.241], [7.647, 0.891, 2.955], [6.521, 3.243, 9.497], [3.55, 4.162, 5.108], [1.958, 2.172, 0.629], [9.404, 0.589, 1.149], [9.11, 10.027, 9.065], [7.23, 4.107, 4.849], [2.797, 10.276, 3.985], [5.117, 8.576, 5.432], [4.922, 1.793, 0.29], [3.514, 6.652, 6.091], [4.809, 2.552, 6.909], [9.204, 4.683, 9.597], [7.492, 6.902, 4.813], [1.353, 7.874, 4.139], [2.092, 2.255, 6.57]], "Si": [[9.411, 8.537, 8.241], [4.26, 5.187, 10.837], [7.929, 2.979, 5.768], [8.409, 6.115, 9.71], [1.707, 3.74, 0.867], [4.527, 5.526, 5.353], [7.836, 0.935, 1.387], [7.976, 5.44, 4.231], [6.108, 2.895, 0.193], [3.406, 3.214, 6.54], [10.284, 3.467, 9.858], [10.702, 8.262, 3.733], [6.722, 7.67, 8.159], [4.053, 7.933, 1.447], [1.565, 2.056, 8.158], [10.53, 4.243, 5.383], [3.918, 0.532, 3.954], [1.659, 8.142, 8.119], [4.054, 8.21, 6.505], [10.016, 9.94, 1.342]]}}, "run_times": ["melt and quench on the learned potential PET-MAD-S 1.6 (with VASP's single points, to correct its pressure), 6 runs (97 to 102 atoms): 6,521 to 7,979 s each on 4 vCPUs (AMD EPYC).", "r²SCAN+rVV10 relaxation in VASP, 6 runs (97 to 102 atoms): 203 to 637 s each on 16 vCPUs (AMD EPYC, Intel Xeon).", "r²SCAN response to a field in VASP, 4 runs (97 to 102 atoms): 725 to 1,443 s each on 16 vCPUs (AMD EPYC).", "r²SCAN+rVV10 force constants in VASP, 4 runs (97 to 102 atoms): 359 to 682 s each on 16 vCPUs (AMD EPYC).", "r²SCAN+rVV10 elastic constants in VASP, 6 runs (97 to 102 atoms): 647 to 1,624 s each on 16 vCPUs (AMD EPYC).", "HSE06 levels in VASP, 4 runs (97 to 102 atoms): 101 to 143 s each on 16 vCPUs (AMD EPYC).", "r²SCAN optical spectrum in VASP, 4 runs (97 to 102 atoms): 434 to 739 s each on 16 vCPUs (AMD EPYC, Intel Xeon)."]}